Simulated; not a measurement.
{"formula": "CaPtIn3", "space_group": "I4mm", "property": "Bader charges", "method": {"name": "r²SCAN, with Bader's analysis of the density", "program": "our DFT code", "known_error": "In our tests on over 100 crystals, our DFT code's and VASP's mean charges of an element differed by 0.01 e in the median, and by about 0.3 e at most, in perchlorates, where our DFT code's match a calculation with all the electrons."}, "notes": ["Sites are numbered by element in the order of the structure's list, and are given only where an element's atoms differ by 0.05 e or more.", "A Bader charge is not an oxidation state: in a salt it's usually smaller, and in an alloy it also counts how the atoms share the space.", "Our own script averages the atoms' charges, and gives any maximum of the density on a bond between two like atoms of a non-metal or metalloid to those atoms.", "Electrons between the atoms, as in an electride, count as an atom's unless the density has a maximum there.", "The values leave out spin–orbit coupling."], "structure": {"cell": {"a": 4.404, "c": 12.625}, "sites": [["Ca", "2a", 0, 0, 0], ["Pt", "2a", 0, 0, 0.4117], ["In", "2a", 0, 0, 0.6191], ["In", "4b", 0, 0.5, 0.2816]], "relaxed_in": "r²SCAN", "starting_structure": "a calculated one from the Open Quantum Materials Database"}, "values": {"mean_charges_e": {"Ca": 1.45, "Pt": -1.5, "In": 0.02}, "charges_of_unlike_sites_e": {"In1": -0.29, "In2": 0.17}, "mean_basin_volumes_Å3": {"Ca": 15.6, "Pt": 29.9, "In": 25.6}}, "ground_state": {"method": "r²SCAN", "program": "our DFT code", "energy_above_hull_meV_per_atom": 93, "magnetic_order": "none"}, "run_times": {"this_property": ["Our DFT code, r²SCAN single point with Bader charges (5 atoms, 800 k-points): 28 s on 4 vCPUs (Intel Xeon)."]}}